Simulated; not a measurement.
{"formula": "Mg2Rh3In2", "space_group": "R-3m", "property": "optical response and colour of a metal", "method": {"name": "r²SCAN", "program": "dft", "known_error": "In our tests on 21 metals, its reflectance near 633 nm missed the measured one by 4 percentage points in the median, but by 19 to 28 in copper, TiN and AuAl₂, and in an earlier test by 38 in VN."}, "notes": ["The spectrum is that of independent particles, without local fields or spin–orbit coupling. The free electrons' damping isn't calculated, but taken as 0.1 eV. The transitions between bands are smeared by 0.1 eV, and their lifetimes, which would smooth peaks and dips, are left out.", "A reflectance is a flat surface's at normal incidence, and the colour is that of its mirror reflection in daylight. They and ε are means over polarisations. The film is free-standing and has that mean ε, and the sunlight is AM1.5G. The sphere is far smaller than the wavelength, and a value for a range is a mean over photon energy.", "The lowest plasmon is taken as the first energy at which ε₁ rises through zero with an ε₂ under 2, or under 5 if that zero is sharp. The strongest peak of energy loss can lie far higher. Over 8 eV ε₁ often grazes zero, so the plasmon can be many eV wide, and another zero could have counted. Its energy hasn't been tested against measurement."], "structure": {"cell": {"a": 4.52, "c": 20.892}, "sites": [["Mg", "6c", 0, 0, 0.1288], ["Rh", "3a", 0, 0, 0], ["Rh", "6c", 0, 0, 0.2561], ["In", "6c", 0, 0, 0.3866]], "relaxed_in": "r²SCAN", "starting_structure": "a calculated one from the Alexandria database"}, "values": {"unscreened_plasma_energy_of_free_electrons_eV": 4.91, "least_unscreened_plasma_energy_over_polarisations_eV": 4.61, "polarisation_of_plasmon_and_onset": "none, as they are those of the mean ε", "lowest_plasmon_eV": 11.98, "interband_onset_eV": null, "reflectance_percent": {"450 nm": 42, "550 nm": 58, "633 nm": 63, "650 nm": 63}, "permittivity_at_633_nm": {"ε1": -8.6, "ε2": 15}, "interband_ε2": {"0.5 eV": 56, "0.75 eV": 47, "1 eV": 28, "1.25 eV": 19, "1.5 eV": 20, "2 eV": 14, "3 eV": 7.8, "5 eV": 5.6}, "plasmonic_quality_−ε1/ε2_at_633_nm": 0.57, "colour_CIELAB": {"L*": 80, "a*": 0, "b*": 15, "C*": 15}, "sunlight_absorbed_by_an_opaque_piece_percent": 38, "daylight_through_a_10_nm_film_percent": 36, "width_of_hyperbolic_range_eV": 0.0, "absorption_of_a_small_sphere_in_water_um2_per_um3": {"400 to 700 nm": 26, "700 to 1350 nm": 6.0}, "mean_interband_ε2_from_800_to_2500_nm": 32}, "ground_state": {"method": "r²SCAN", "program": "dft", "energy_above_hull_meV_per_atom": 107, "magnetic_order": "none"}, "notes_on_the_results": {"notes": ["The free electrons' plasma energy is 4.91 eV (5.1 across c and 4.6 along c). The mean ε₁ first rises through zero at 3.06 eV, but with an ε₂ of 8.0 that is too damped to count as a plasmon. The lowest zero that is sharp, or has little loss, is the plasmon at 11.98 eV.", "The mean ε₂ of the transitions between bands is already over 1 at 0.3 eV, the lowest energy that is looked at, so no onset is given. A clear window, in which it stays under 1 just above the plasmon, is looked for only where the plasmon lies under 5 eV.", "At 633 nm, depending on the polarisation, it reflects 64% across c and 61% along c, a contrast of 3 points.", "The absorption of a small sphere of it in water has no strong, clear peak between 0.5 and 5 eV, but rises to 72 μm² per μm³ by 5 eV. The sphere's plasmon needs ε₁ near −3.5 and a small ε₂.", "From 5.08 eV to 6.34 eV, ε₁ is negative for one polarisation and positive for another, and that is the widest of several such stretches. But to count as hyperbolic it has to be larger in size than ε₂ in both, and no such range is 0.05 eV wide. Within that stretch it comes nearest at 5.93 eV, where ε is −0.56 + 4.2i across c and 0.54 + 4.1i along c."]}, "run_times": {"this_property": ["r²SCAN single point with independent-particle optics (7 atoms, 500 k-points, 102 bands, k·p interpolation between the k-points): 78 s on 4 vCPUs (Intel Xeon)."]}}